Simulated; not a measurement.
{"formula": "Rh6PdPt5", "space_group": "Immm", "property": "electric field gradients and quadrupole couplings", "method": {"name": "r²SCAN", "program": "dft", "known_error": "In our tests on 74 crystals, none a known magnet or with a U, 83 quadrupole couplings lay typically 10% from the measured ones, but small ones can be far off, and in four salts with nearly degenerate d orbitals Fe's Mössbauer splittings were mostly 1.6 to 3 times too large."}, "notes": ["Spin–orbit coupling is left out, which can move the gradients at and beside Pt. In our tests it moved some heavy elements' by next to nothing, and Bi's in Bi₂Se₃ by over half.", "The gradients are those of the magnetic state, whose order, uneven filling of the orbitals or slight distortion can give a site a gradient or an asymmetry that the structure's symmetry forbids."], "caution": "Some of these results are doubtful; see the notes after them.", "values": {"sites": null}, "structure": {"cell": {"a": 3.872, "b": 7.718, "c": 11.619}, "sites": [["Rh", "4g", 0, 0.2502, 0], ["Rh", "8l", 0, 0.2501, 0.3327], ["Pd", "2b", 0, 0.5, 0.5], ["Pt", "2c", 0.5, 0.5, 0], ["Pt", "4i", 0, 0, 0.1663], ["Pt", "4j", 0.5, 0, 0.3338]], "relaxed_in": "r²SCAN", "starting_structure": "a calculated one from the Alexandria database"}, "ground_state": {"method": "r²SCAN", "program": "dft", "energy_above_hull_meV_per_atom": 29, "magnetic_order": "ferromagnetic", "kind_of_order_is_decided_in_this_method": false}, "notes_on_the_results": {"notes": ["The gradients are for atoms at rest. Vzz is the tensor's principal value of largest size, in 10²¹ V/m², and η its asymmetry. A site's number counts its element's sites in the structure's order. None is given as a value, since a gradient at Pt didn't settle.", "At Pt1, Vzz = −1.21 along c and η = 0.21. A coarser mesh of k-points changes it by 11%.", "At Pt2, Vzz = +1.31 along b and η = 0.50. A coarser mesh of k-points changes it by 8%.", "The gradient at Pt3 didn't settle, since its Vzz of about +0.79 changes by 0.26 on a coarser mesh of k-points.", "By Löwdin's projections, Pt1's d orbitals hold 8.84 electrons, and dxy + dx²−y² − (dxz + dyz)/2 − dz² is −0.01, with z along the axis of Vzz; Pt2's d orbitals hold 8.86 electrons, and dxy + dx²−y² − (dxz + dyz)/2 − dz² is +0.03, with z along the axis of Vzz. These counts move charge from anions to cations, so they compare only between sites with like neighbours, and to about 0.03 electron. A positive imbalance makes Vzz more positive, but uneven p orbitals, which aren't counted, often outweigh it.", "Vzz at other sites: Rh1 −0.35, Rh2 −0.49, Pd +1.16. Vzz at Rh1 is unsure, since it changes much with the k-points.", "At another element's site that isn't called unsure, a coarser mesh of k-points may change the gradient by up to a quarter, or by 0.04 × 10²¹ V/m² where it is small.", "The remaining notes are on the crystal's structure and ground state.", "The magnetic order is undecided, since the lowest states are too close to rank with confidence. DFT often gives a metal weak moments that the real one lacks, so this one's may not be real.", "The moments vanish in a run with spin–orbit coupling, so the magnetic order that is given may exist only without it."]}, "run_times": {"this_property": ["r²SCAN single point with electric field gradients, 2 runs (12 atoms, spin-polarised, 800 eV cutoff): 81 s (540 k-points) and 8.4 min (1,080 k-points) on 16 vCPUs.", "r²SCAN single point (12 atoms, 540 k-points, spin-polarised): 2.1 min on 16 vCPUs (Intel Xeon).", "Together these used 3.2 vCPU-hours."]}}